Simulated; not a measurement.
{"formula": "CuZn3O(PO4)2", "space_group": "C2/m", "property": "lattice thermal conductivity", "of": {"temperature_K": 300}, "method": {"name": "the phonons' Boltzmann equation by relaxation times, with three-phonon and isotope scattering but none by spins, and wave-like tunnelling between branches, on forces from r²SCAN", "program": "The DFT code and phono3py 4.13, with our own scripts for the force constants", "known_error": "In our tests near 300 K, some in PBEsol, crystals that were too anharmonic for this method or had imaginary modes came out at 0.3 to 4 times the measured value."}, "notes": ["The crystal is taken as perfectly ordered, and any mixing of its elements on one kind of site, as in a solid solution, would usually lower the conductivity, and greatly if their masses differ widely.", "The forces are those of the antiferromagnetic state that was calculated, at 0 K. Heat that the spins carry is left out, and so is their scattering of phonons. That scattering would lower the lattice's part, above all where the spins are disordered. In our test at 300 K, MnF₂, MnO and MnTe, and NiO and Fe₂O₃ with a U, came out at 0.7 to 1.4 times their measured conductivities, but Cr₂O₃ at 3.4 times.", "An element's sites are numbered in the order in which the structure lists them.", "Wavevectors q are in the reciprocal axes of the conventional cell.", "The remaining notes are on the crystal's structure and ground state.", "r²SCAN can choose the wrong magnetic order, or give one to a crystal that really has none."], "caution": "Some of these results are doubtful; see the notes after them.", "structure": {"cell": {"a": 9.785, "b": 7.999, "c": 9.714, "beta": 119.28}, "sites": [["Cu", "4g", 0, 0.1893, 0], ["Zn", "4i", 0.1529, 0, 0.6111], ["Zn", "8j", 0.0115, 0.3044, 0.3317], ["P", "4i", 0.2415, 0, 0.3576], ["P", "4i", 0.2981, 0, 0.9989], ["O", "4h", 0, 0.179, 0.5], ["O", "4i", 0.1416, 0, 0.0055], ["O", "4i", 0.2666, 0, 0.8307], ["O", "4i", 0.3118, 0, 0.5431], ["O", "4i", 0.3821, 0, 0.3289], ["O", "8j", 0.1022, 0.3426, 0.9159], ["O", "8j", 0.1477, 0.1594, 0.2891]], "relaxed_in": "r²SCAN", "starting_structure": "a calculated one from the Materials Project"}, "values": {"conductivity_W_per_m_K": null}, "ground_state": {"method": "r²SCAN", "program": "dft", "energy_above_hull_meV_per_atom": 36, "magnetic_order": "antiferromagnetic"}, "notes_on_the_results": {"notes": ["The conductivity isn't settled, since the fitted force constants give imaginary phonons, among them one of 21i cm⁻¹ at q = (1/6, 0, 1/12) (in the Brillouin zone of C2/m), with 38% of its kinetic energy on O (16% on O7), 34% on Zn (19% on Zn2 and 15% on Zn1), 15% on Cu and 13% on P, so the crystal may be unstable at 0 K in this method, though the error from the fit or the k-points can be as large in a soft mode.", "With the imaginary modes simply left out, phono3py gives 1.6 W/(m K) at 300 K, as a mean over directions, with principal values from 1.2 to 1.8. That is by relaxation times and tunnelling, and without four-phonon scattering. It may be far off, and counts as no value. In our test in DFT, five real crystals with modes of up to 110i cm⁻¹ came out at 0.3 to 1.9 times their measured conductivities.", "Its harmonic spectrum, by frozen waves, leaves it unsettled whether any mode is imaginary. The lowest came out at 10i cm⁻¹ at q = (1/2, 0, −1/4).", "The remaining notes are on the crystal's structure and ground state.", "Without a U, the gap in r²SCAN of a compound with moments on an open d shell can be several times too narrow."]}, "run_times": {"this_property": ["Drawing of randomly displaced supercells: 7 s on 4 vCPUs (AMD EPYC).", "r²SCAN single point, 40 runs (spin-polarised): from 49 s (240 atoms, 2 k-points) to 12 min (300 atoms, 12 k-points) on 16 vCPUs (AMD EPYC), summing to 91 min.", "PBEsol+U single point, 3 runs (60 atoms, spin-polarised): from 16 s (16 k-points) to 51 s (64 k-points) on 16 vCPUs (AMD EPYC), summing to 86 s.", "PBEsol+U search for the lowest filling of the orbitals (60 atoms, 6 k-points, spin-polarised, light settings): 85 s on 16 vCPUs (AMD EPYC).", "PBEsol+U relaxation (60 atoms, 16 k-points, spin-polarised, 6 steps): 44 s on 16 vCPUs (AMD EPYC).", "PBEsol+U single point with band energies, 2 runs (60 atoms, 64 k-points, spin-polarised): 69 s (bands at 21 k-points) and 2.3 min (bands at 69 k-points) on 16 vCPUs (AMD EPYC).", "PBEsol+U DFPT permittivity and Born charges with their ground state (60 atoms, 32 k-points, further k-points of its own for the field's response, spin-polarised): 2.9 min on 16 vCPUs (AMD EPYC).", "phono3py, harmonic phonons, after a fit of force constants to given forces (30 atoms, 250 q-points): 5.6 min on 16 vCPUs (AMD EPYC).", "phono3py, phonon Boltzmann transport by relaxation times with three-phonon scattering, after a fit of force constants to given forces (30 atoms, 250 q-points): 11 min on 16 vCPUs (AMD EPYC).", "Together these used 32 vCPU-hours."]}}